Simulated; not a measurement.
{"material": "amorphous SiO₂/largely crystalline HfO₂ with an oxide layer of 75% Zr and 25% Ca", "family": "dipole layers between amorphous silica and largely crystalline hafnia", "design": {"dopant": "Zr", "codopant": "Ca", "share": 25}, "added_cations_1e14_per_cm2": {"Ca": 1.81, "Zr": 5.44}, "method": "Learned potentials made this structure. NEP89 quenched the two films, and PET-MAD relaxed them, and then, with every mass set to 25 u, melted the middle of the stack at 5000 K, held it at 3200 K for 4.5 ps, cooled it to 1400 K in 9 ps and then to 100 K, and relaxed it. r²SCAN at 500 eV (PAW, Γ point, dipole correction) then relaxed it for up to 12 steps, towards 0.12 eV/Å. Atoms tagged 0 stayed where the potentials put them, and those tagged 2 moved as one body. The undoped stacks' and crystalline oxides' values were calculated beforehand in the DFT code, with the same PAW files. A threshold shift is the vacuum step of a blank, which is the same stack with a layer of HfO₂, less this stack's.", "check_against_measurements": "This method missed its check: for six elements, differences between mean shifts were 0.32 V off, where 0.25 was allowed and predicting no change gives 0.44. That supports a large change's direction, and not its size. The other quantities are unchecked. No measured shift was compared for Ca. No measured shift was compared for Zr.", "limits": "There is no silicon channel, gate metal or fixed charge, and the layer was put at the interface by hand. The potentials have no explicit long-range electrostatics. PET-MAD's energies favour large dipoles more than r²SCAN's do, so it probably exaggerates differences between layers. The slab's free faces can set its gap. The melt's height is fixed by an assumed volume for each oxide, which the added thickness mostly repeats.", "note": "This is one small glass. Its step scatters from glass to glass by 0.6 to 1.2 V, depending on the layer, so only the mean of many is a prediction. A state's shares are as the DFT code divides it among the atoms, and another division would give other shares.", "zero_of_the_shifts": "The blank only adds HfO₂ to HfO₂, which should shift nothing, yet its vacuum step lies 0.26 ± 0.05 V from that of the stack with no layer, for an unknown cause. So the zero of these shifts is unsure by about that much, and those from the blank were mostly more negative than the measured ones.", "threshold_shift_of_all_cells_V": {"mean": -0.308, "standard_error": 0.065, "cells": 126, "mean_from_the_stack_with_no_layer": -0.053}, "r2SCAN": {"vacuum_step_hafnia_less_silica_eV": -1.174, "slab_gap_eV": 4.154, "highest_filled_state_shares": {"Si": 0.01, "O": 0.95, "Hf": 0.02, "Zr": 0.02, "Ca": 0.01}, "lowest_empty_state_shares": {"Si": 0.0, "O": 0.4, "Hf": 0.6, "Zr": 0.0, "Ca": 0.0}, "threshold_shift_V": -0.354, "largest_force_left_eV_per_angstrom": 0.111, "dopants": {"Ca": {"effective_coordination_number": 4.59, "oxygen_bond_angstrom": 2.322, "share_of_its_oxygens_on_Si": 0.4, "share_of_its_oxygens_on_Hf": 0.3}, "Zr": {"effective_coordination_number": 5.43, "oxygen_bond_angstrom": 2.093, "share_of_its_oxygens_on_Si": 0.31, "share_of_its_oxygens_on_Hf": 0.54}}, "Si_O_Si_bridges": 44, "oxygens_on_one_Si": 8, "O_O_bonds": 0}, "structure_from_the_learned_potentials": {"cell_angstrom": [10.5, 10.5, 29.0], "elements": "Si O O O O O O O O O Si O Si O O Si Si Si O O O O Si O O O O O Si O O Si O O O Si Si O O O O O O O O Si O Si O O Si Si Si O Si Si Si Si O O Si O O Si O O O Si O O Si O O O Hf Hf Hf O O Hf Hf O O O O Hf O O O Hf O O Hf O O O Hf O O Hf Hf Hf O Hf O O O O Hf O Hf O O O Hf Hf O O O O Hf O Hf O Hf O O O O Hf O O O O O O O Hf O O O O Hf Hf O Zr O Zr O Ca Ca Zr Zr Zr O O O O O O Zr O O O O O", "tags": "1011111110001011000010010010010011111100010010001011111110001100110001112112111111112222111212121212212112212222211121222121221212221121112112221111111111111111111111", "positions_angstrom": [[7.756, 5.628, 13.839], [1.604, 3.578, 8.552], [8.768, 1.586, 9.79], [3.434, 5.614, 12.809], [7.907, 5.601, 12.22], [8.098, 9.59, 9.63], [7.481, 0.379, 11.809], [3.859, 3.624, 10.42], [5.558, 9.573, 10.533], [5.848, 6.997, 8.914], [1.526, 3.075, 7.018], [8.261, 9.441, 5.287], [7.928, 1.852, 11.182], [1.726, 1.472, 6.953], [9.804, 7.102, 11.922], [0.481, 8.13, 11.61], [8.939, 3.014, 5.933], [4.393, 4.19, 6.96], [9.164, 0.213, 7.41], [5.529, 4.785, 5.902], [6.476, 2.561, 10.91], [5.599, 0.946, 6.116], [9.341, 0.075, 5.793], [2.394, 0.424, 12.379], [7.541, 5.536, 7.472], [2.897, 3.779, 6.355], [5.279, 3.821, 12.819], [0.413, 10.182, 5.531], [8.28, 0.438, 8.731], [1.823, 7.405, 12.134], [4.138, 5.215, 8.193], [7.196, 8.347, 5.919], [1.735, 5.17, 10.699], [7.413, 8.171, 11.701], [3.724, 0.972, 10.24], [1.274, 10.401, 13.415], [1.54, 9.397, 9.356], [5.883, 5.001, 10.38], [1.435, 9.415, 7.771], [3.192, 10.084, 5.883], [8.231, 4.339, 5.23], [8.88, 2.587, 12.233], [5.116, 2.912, 7.656], [6.744, 0.899, 8.446], [8.338, 6.669, 9.716], [7.1, 5.345, 5.912], [7.702, 2.66, 6.957], [7.386, 6.855, 8.415], [3.024, 9.031, 9.878], [7.171, 6.848, 5.232], [2.244, 3.766, 10.076], [4.863, 5.889, 9.492], [5.344, 3.712, 11.218], [7.973, 4.128, 14.391], [4.286, 10.041, 9.696], [8.308, 6.871, 11.318], [7.119, 9.56, 10.94], [1.708, 10.411, 6.514], [7.702, 8.119, 7.449], [9.097, 1.572, 5.142], [2.249, 1.105, 10.925], [1.174, 0.342, 9.975], [4.488, 10.1, 8.112], [6.295, 1.896, 7.254], [0.503, 8.363, 10.02], [1.881, 9.793, 14.783], [5.653, 8.899, 5.937], [4.717, 10.113, 6.502], [10.487, 3.394, 6.444], [1.652, 2.585, 11.016], [2.728, 6.178, 11.528], [3.794, 6.639, 10.414], [4.654, 5.927, 23.858], [1.031, 5.962, 20.154], [4.87, 5.962, 18.281], [6.093, 9.43, 22.332], [10.342, 2.477, 18.433], [3.567, 2.533, 19.485], [0.284, 9.404, 12.59], [7.514, 0.495, 19.778], [2.389, 7.718, 19.742], [1.134, 0.58, 18.178], [6.702, 2.348, 20.174], [6.218, 5.986, 20.122], [2.213, 5.929, 23.807], [0.843, 2.429, 22.326], [9.905, 9.429, 23.858], [4.978, 0.68, 22.04], [3.553, 5.943, 19.918], [4.544, 2.617, 17.32], [4.662, 3.61, 15.488], [10.227, 7.679, 22.044], [4.942, 9.352, 18.578], [4.98, 7.678, 22.045], [3.578, 9.478, 20.071], [10.229, 4.18, 22.042], [10.241, 9.368, 18.45], [2.213, 2.429, 23.8], [3.726, 7.783, 18.164], [8.759, 4.177, 23.435], [6.096, 2.429, 22.336], [7.338, 4.246, 19.677], [9.905, 5.928, 23.858], [7.658, 7.622, 19.671], [5.289, 6.328, 16.304], [4.979, 4.178, 22.044], [2.254, 0.676, 21.844], [6.32, 7.64, 18.122], [0.844, 5.93, 22.332], [2.213, 9.432, 23.805], [3.506, 4.176, 23.432], [7.464, 2.431, 23.814], [7.507, 4.174, 21.851], [0.19, 5.675, 16.526], [2.49, 4.235, 19.694], [10.263, 5.999, 18.433], [7.506, 0.684, 21.851], [8.725, 5.942, 19.835], [7.506, 7.678, 21.85], [4.654, 9.428, 23.856], [3.507, 0.677, 23.43], [1.015, 2.369, 20.164], [6.093, 5.927, 22.334], [6.159, 1.717, 16.491], [3.508, 7.677, 23.433], [7.463, 9.432, 23.805], [6.237, 9.342, 20.256], [2.256, 4.18, 21.846], [1.06, 9.472, 20.168], [8.758, 7.678, 23.434], [9.907, 2.427, 23.855], [10.227, 0.678, 22.04], [9.908, 10.085, 16.548], [5.934, 4.151, 18.234], [4.654, 2.426, 23.858], [3.978, 0.528, 18.037], [0.488, 1.188, 14.043], [2.563, 0.735, 19.681], [7.464, 5.93, 23.807], [0.931, 7.737, 18.291], [0.566, 4.167, 14.363], [2.256, 7.678, 21.85], [0.844, 9.429, 22.33], [8.759, 0.678, 23.434], [2.609, 2.237, 16.397], [7.824, 0.402, 16.426], [8.888, 7.625, 17.876], [7.098, 7.339, 16.057], [6.669, 10.36, 18.102], [6.299, 2.503, 14.351], [0.534, 6.516, 14.467], [9.613, 2.815, 14.087], [1.204, 0.769, 16.067], [1.65, 4.243, 16.183], [8.821, 9.335, 19.895], [2.65, 5.705, 15.309], [1.022, 4.177, 18.291], [10.499, 2.463, 16.397], [6.322, 6.319, 14.169], [8.274, 1.454, 14.836], [4.478, 5.299, 14.502], [8.929, 1.022, 18.46], [3.427, 4.523, 17.753], [8.934, 3.839, 18.554], [8.668, 6.652, 14.752], [7.011, 9.199, 15.666]]}, "structure_after_r2SCAN": {"cell_angstrom": [10.5, 10.5, 29.0], "elements": "Si O O O O O O O O O Si O Si O O Si Si Si O O O O Si O O O O O Si O O Si O O O Si Si O O O O O O O O Si O Si O O Si Si Si O Si Si Si Si O O Si O O Si O O O Si O O Si O O O Hf Hf Hf O O Hf Hf O O O O Hf O O O Hf O O Hf O O O Hf O O Hf Hf Hf O Hf O O O O Hf O Hf O O O Hf Hf O O O O Hf O Hf O Hf O O O O Hf O O O O O O O Hf O O O O Hf Hf O Zr O Zr O Ca Ca Zr Zr Zr O O O O O O Zr O O O O O", "tags": "1011111110001011000010010010010011111100010010001011111110001100110001112112111111112222111212121212212112212222211121222121221212221121112112221111111111111111111111", "positions_angstrom": [[7.339, 5.341, 13.829], [1.604, 3.578, 8.552], [8.74, 1.567, 9.806], [3.264, 5.547, 12.803], [7.676, 5.501, 12.248], [8.076, 9.565, 9.606], [7.344, 0.322, 11.749], [3.774, 3.508, 10.33], [5.504, 9.443, 10.486], [5.848, 6.997, 8.914], [1.526, 3.075, 7.018], [8.261, 9.441, 5.287], [7.798, 1.794, 11.14], [1.726, 1.472, 6.953], [9.718, 6.874, 11.915], [0.338, 7.957, 11.512], [8.939, 3.014, 5.933], [4.393, 4.19, 6.96], [9.164, 0.213, 7.41], [5.529, 4.785, 5.902], [6.371, 2.512, 10.819], [5.599, 0.946, 6.116], [9.341, 0.075, 5.793], [2.133, 0.361, 12.468], [7.541, 5.536, 7.472], [2.897, 3.779, 6.355], [4.998, 3.589, 12.765], [0.413, 10.182, 5.531], [8.28, 0.438, 8.731], [1.734, 7.376, 12.039], [4.138, 5.215, 8.193], [7.196, 8.347, 5.919], [1.663, 5.094, 10.693], [7.387, 8.113, 11.691], [3.63, 0.818, 10.363], [0.938, 10.211, 13.345], [1.467, 9.28, 9.347], [5.764, 4.953, 10.427], [1.435, 9.415, 7.771], [3.192, 10.084, 5.883], [8.231, 4.339, 5.23], [8.695, 2.505, 12.241], [5.116, 2.912, 7.656], [6.744, 0.899, 8.446], [8.279, 6.591, 9.744], [7.1, 5.345, 5.912], [7.702, 2.66, 6.957], [7.386, 6.855, 8.415], [2.968, 8.921, 9.818], [7.171, 6.848, 5.232], [2.169, 3.684, 10.085], [4.84, 5.892, 9.493], [5.203, 3.606, 11.172], [7.486, 3.813, 14.343], [4.218, 9.949, 9.689], [8.186, 6.74, 11.356], [7.068, 9.482, 10.89], [1.708, 10.411, 6.514], [7.702, 8.119, 7.449], [9.097, 1.572, 5.142], [2.124, 0.991, 10.974], [1.082, 0.197, 10.018], [4.488, 10.1, 8.112], [6.295, 1.896, 7.254], [0.415, 8.194, 9.915], [1.455, 9.496, 14.703], [5.653, 8.899, 5.937], [4.717, 10.113, 6.502], [10.487, 3.394, 6.444], [1.566, 2.49, 10.995], [2.638, 6.132, 11.496], [3.737, 6.594, 10.414], [3.947, 5.407, 23.807], [0.356, 5.449, 20.108], [4.243, 5.479, 18.254], [5.386, 8.91, 22.28], [9.709, 1.994, 18.379], [2.914, 2.035, 19.489], [0.027, 9.281, 12.38], [6.847, -0.008, 19.715], [1.726, 7.215, 19.69], [0.49, 0.097, 18.146], [6.047, 1.843, 20.116], [5.546, 5.468, 20.066], [1.506, 5.409, 23.756], [0.136, 1.909, 22.275], [9.198, 8.909, 23.807], [4.271, 0.16, 21.989], [2.893, 5.451, 19.885], [3.93, 2.129, 17.238], [4.053, 3.144, 15.412], [9.52, 7.159, 21.992], [4.277, 8.869, 18.515], [4.272, 7.158, 21.994], [2.905, 8.972, 20.007], [9.522, 3.66, 21.991], [9.596, 8.876, 18.4], [1.506, 1.91, 23.748], [3.07, 7.272, 18.111], [8.052, 3.658, 23.384], [5.389, 1.909, 22.285], [6.687, 3.734, 19.623], [9.198, 5.409, 23.807], [6.99, 7.122, 19.642], [4.796, 5.81, 16.302], [4.272, 3.658, 21.993], [1.547, 0.157, 21.793], [5.66, 7.192, 18.106], [0.137, 5.41, 22.281], [1.506, 8.913, 23.754], [2.8, 3.657, 23.381], [6.757, 1.912, 23.763], [6.8, 3.655, 21.8], [-0.331, 5.214, 16.511], [1.85, 3.732, 19.67], [9.615, 5.464, 18.394], [6.799, 0.164, 21.8], [8.054, 5.447, 19.792], [6.798, 7.159, 21.799], [3.947, 8.908, 23.804], [2.8, 0.157, 23.379], [0.338, 1.853, 20.124], [5.386, 5.408, 22.283], [5.534, 1.243, 16.4], [2.801, 7.157, 23.382], [6.756, 8.912, 23.754], [5.558, 8.856, 20.201], [1.55, 3.661, 21.794], [0.379, 8.967, 20.116], [8.051, 7.158, 23.383], [9.2, 1.908, 23.804], [9.52, 0.158, 21.989], [9.328, 9.604, 16.491], [5.306, 3.647, 18.176], [3.947, 1.906, 23.807], [3.32, 0.052, 17.989], [0.013, 0.862, 14.025], [1.906, 0.245, 19.645], [6.757, 5.41, 23.756], [0.261, 7.234, 18.259], [0.098, 3.775, 14.369], [1.549, 7.159, 21.798], [0.136, 8.909, 22.279], [8.052, 0.158, 23.383], [2.0, 1.782, 16.385], [7.214, -0.019, 16.379], [8.214, 7.092, 17.8], [6.611, 6.913, 16.092], [6.002, 9.903, 18.038], [5.758, 2.112, 14.285], [0.066, 6.094, 14.46], [9.115, 2.474, 14.17], [0.603, 0.298, 16.035], [1.151, 3.812, 16.172], [8.148, 8.826, 19.814], [2.154, 5.273, 15.268], [0.405, 3.669, 18.259], [9.901, 2.007, 16.363], [5.894, 5.984, 14.186], [7.707, 1.079, 14.82], [4.033, 4.925, 14.524], [8.279, 0.541, 18.407], [2.817, 4.034, 17.724], [8.306, 3.365, 18.506], [8.235, 6.31, 14.808], [6.486, 8.755, 15.643]]}, "run_times": ["melt and quench of 2 cells with the learned potential PET-MAD, 64 runs (166 atoms): 1,982 to 6,646 s each on 4 vCPUs (AMD EPYC, Intel Xeon).", "r²SCAN relaxation, 126 runs (166 atoms): 110 to 870 s each on 16 vCPUs (AMD EPYC, Intel Xeon).", "HSE06 single point, 4 runs (166 atoms): 451 to 991 s each on 16 vCPUs (AMD EPYC, Intel Xeon)."]}